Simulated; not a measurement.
{"formula": "MgRhF6", "space_group": "P312", "property": "electronic permittivity and Born charges", "method": {"name": "HSE06 perturbation theory, with the ions held, on the structure from r²SCAN, in its magnetic order", "program": "dft", "known_error": "In our tests of HSE06 on 15 magnetic insulators, beside four in which it gave no value or didn't finish, the electronic permittivity was typically 6% from the measured one, and no crystal's mean error was much over 10%, except in two compounds of Eu, whose values were 20 and 51% too high, but no tested crystal had a moment on a 4d or 5d metal."}, "notes": ["The indices and the reflectance, at normal incidence, hold well below the gap and above the vibrations, and the polarisability is by Clausius and Mossotti's relation. A single permittivity is a mean over directions, and the single index and the reflectance follow from the mean electronic permittivity. The principal indices are listed lowest first, and the birefringence is their spread.", "Tensors have x along a and y in the plane of a and b, and a Born tensor is that of the atom at its site's listed position, with a row for each direction of the field.", "The structure's stability wasn't tested in HSE06.", "The remaining notes are on the crystal's structure and ground state.", "r²SCAN can choose the wrong magnetic order, or give one to a crystal that really has none."], "caution": "Some of these results are doubtful; see the notes after them.", "values": {"electronic_permittivity": 2.63, "refractive_index": 1.62, "principal_refractive_indices": [1.614, 1.614, 1.636], "birefringence": 0.022, "reflectance_below_the_gap": 0.056, "electronic_polarisability_Å3_per_formula_unit": 7.8, "electronic_permittivity_tensor": [[2.6, 0, 0], [0, 2.6, 0], [0, 0, 2.68]], "born_charges_e": [{"site": "Mg", "mean": 2.53, "tensor": [[2.39, 0, 0], [0, 2.39, 0], [0, 0, 2.8]]}, {"site": "Rh", "mean": 3.62, "tensor": [[3.62, 0, 0], [0, 3.62, 0], [0, 0, 3.64]]}, {"site": "F", "mean": -1.03, "tensor": [[-0.57, -0.32, -0.21], [-0.22, -1.43, -0.68], [-0.15, -0.66, -1.07]]}]}, "structure": {"cell": {"a": 4.826, "c": 4.605}, "sites": [["Mg", "1a", 0, 0, 0], ["Rh", "1d", "1/3", "2/3", 0.5], ["F", "6l", 0.0154, 0.344, 0.2537]], "relaxed_in": "r²SCAN", "starting_structure": "a calculated one from the Alexandria database"}, "ground_state": {"method": "r²SCAN", "program": "dft", "energy_above_hull_meV_per_atom": 15, "magnetic_order": "antiferromagnetic"}, "notes_on_the_results": {"notes": ["Where the gap without exact exchange is narrow or closed, as it is here, HSE06's electronic permittivity can be far off.", "The remaining notes are on the crystal's structure and ground state.", "The crystal lies 15 meV per atom above another structure of this formula, one from the Materials Project in space group R-3.", "Without a U, the gap in r²SCAN of a compound with moments on an open d shell can be several times too narrow.", "The ground state leaves out spin–orbit coupling, which is strong on Rh, and can change or remove the moments, and with them the order and any gap."]}, "run_times": {"this_property": ["HSE06 single point (16 atoms, 48 k-points, spin-polarised): 28 s on 16 vCPUs (Intel Xeon).", "HSE06 DFPT permittivity and Born charges with their ground state (16 atoms, 48 k-points, further k-points of its own for the field's response, spin-polarised): 3.5 min on 32 vCPUs (Intel Xeon).", "Together these used 2.0 vCPU-hours."]}}